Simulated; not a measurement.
{"formula": "Ca2MnSbO6", "space_group": "P-1", "property": "phonon spectrum", "method": {"name": "harmonic phonons by finite displacements in r²SCAN+U", "program": "The DFT code for the forces and phonopy 4.13 for the interpolation, with our own scripts for the force constants and sums", "known_error": "In our tests of r²SCAN on magnetic insulators, mostly with a U, the highest optical frequency at Γ, without any longitudinal shift, was typically 1% from the measured one and at worst 35% (17 crystals), and the entropy, which lacks the spins' part, up to 22% too low (4)."}, "notes": ["The force constants are from frozen waves at 8 distinct wavevectors, on a superlattice that is at least 11 Å across.", "The LO–TO splitting is from Born charges and ε∞ found by perturbation theory with PBEsol+U, on the crystal as relaxed in PBEsol+U, with a U of 3.9 eV on Mn, so the longitudinal modes and the highest frequency are less sure than the rest.", "The optical frequencies at Γ are without the shift of the longitudinal modes.", "The sums over the modes are given whether or not the crystal survives to each temperature, and leave out anharmonicity, thermal expansion and the spins' part.", "An instability between the calculated wavevectors could be missed, as could a weak one to a uniform strain.", "The Debye temperature is that of a Debye spectrum with the same mean frequency, and can lie far from the usual one, which rests on the sound waves.", "The dispersion's lines are in the reciprocal axes of the conventional cell, and run from Γ up to the wave that doubles the primitive cell. A point with * is interpolated, which is least sure for the lowest branches, and can make a real mode imaginary. At ζ = 0 the longitudinal modes have their shift for that direction.", "Wavevectors q are in the reciprocal axes of the conventional cell.", "The values leave out spin–orbit coupling.", "The remaining notes are on the crystal's structure and ground state.", "In our tests on oxides, the gap in r²SCAN with a U missed measured ones by 0.5 eV on average, and was about as often too wide as too narrow.", "r²SCAN+U can choose the wrong magnetic order, or give one to a crystal that really has none.", "With a U, an order of the d orbitals can distort a crystal far more than it really does."], "caution": "Some of these results are doubtful; see the notes after them.", "values": {"has_imaginary_modes": false, "highest_frequency_cm-1": 742, "optical_frequencies_at_gamma_cm-1": [108, 124, 142, 148, 159, 172, 174, 179, 179, 184, 185, 212, 215, 221, 223, 225, 228, 243, 246, 262, 263, 269, 280, 284, 291, 299, 308, 323, 326, 330, 332, 339, 351, 353, 381, 385, 407, 416, 427, 429, 434, 452, 455, 468, 502, 511, 531, 550, 604, 607, 615, 628, 633, 637, 700, 708, 732], "highest_longitudinal_frequency_at_gamma_cm-1": 735, "frequencies_at_zone_boundary_cm-1": {"q = (0, 0, 1/2)": [83, 84, 91, 92, 126, 133, 149, 152, 164, 165, 178, 180, 190, 195, 198, 208, 222, 226, 228, 234, 245, 250, 254, 267, 276, 278, 284, 295, 296, 306, 326, 327, 336, 346, 353, 356, 376, 378, 394, 400, 413, 427, 447, 448, 455, 463, 479, 487, 529, 531, 564, 566, 611, 612, 630, 633, 721, 726, 734, 738], "q = (1/2, 1/2, 0)": [90, 106, 112, 120, 135, 146, 148, 158, 160, 168, 174, 174, 176, 187, 195, 196, 198, 209, 219, 223, 224, 227, 258, 263, 272, 274, 278, 303, 315, 316, 322, 326, 354, 356, 360, 375, 383, 392, 398, 399, 408, 410, 437, 443, 464, 479, 487, 511, 513, 542, 597, 608, 614, 627, 632, 642, 658, 701, 705, 728], "q = (0, 1/2, 0)": [90, 95, 118, 118, 134, 136, 143, 148, 158, 160, 175, 176, 181, 189, 196, 203, 204, 220, 234, 238, 241, 250, 260, 269, 271, 274, 288, 292, 300, 321, 328, 331, 341, 348, 357, 363, 366, 372, 407, 409, 418, 420, 435, 441, 456, 465, 489, 494, 546, 549, 559, 571, 606, 611, 627, 628, 711, 715, 727, 730], "q = (1/2, 0, 0)": [91, 93, 109, 111, 141, 144, 148, 153, 153, 159, 161, 166, 191, 196, 204, 211, 217, 220, 225, 228, 241, 241, 255, 260, 266, 269, 289, 293, 299, 312, 327, 332, 339, 359, 365, 369, 370, 378, 388, 392, 398, 412, 420, 438, 478, 480, 500, 515, 540, 546, 547, 571, 598, 614, 626, 627, 710, 713, 726, 734], "q = (0, 1/2, 1/2)": [95, 104, 106, 108, 114, 121, 135, 145, 156, 160, 173, 184, 197, 207, 212, 217, 223, 229, 231, 237, 245, 245, 252, 264, 278, 280, 286, 293, 303, 307, 324, 335, 349, 350, 356, 362, 364, 381, 396, 398, 408, 425, 426, 442, 471, 472, 479, 481, 554, 564, 570, 572, 578, 579, 611, 628, 728, 731, 734, 736], "q = (1/2, 0, 1/2)": [99, 106, 107, 119, 126, 136, 139, 154, 156, 158, 171, 175, 191, 194, 208, 208, 215, 223, 224, 237, 241, 246, 251, 264, 269, 271, 276, 290, 312, 316, 328, 331, 347, 348, 354, 369, 376, 381, 386, 386, 392, 413, 429, 440, 475, 480, 500, 504, 543, 563, 569, 570, 574, 578, 612, 624, 726, 730, 733, 738], "q = (1/2, 1/2, 1/2)": [111, 115, 118, 123, 128, 135, 145, 145, 152, 155, 168, 174, 185, 189, 197, 202, 206, 210, 215, 217, 239, 242, 258, 261, 272, 283, 292, 302, 315, 328, 332, 335, 356, 357, 365, 367, 368, 375, 390, 396, 402, 416, 428, 435, 474, 481, 497, 505, 551, 551, 563, 567, 603, 606, 633, 635, 699, 704, 727, 729]}, "dispersion_cm-1": {"(ζ, 0, 0)": {"ζ = 0": [0, 0, 0, 108, 125, 142, 148, 159, 172, 178, 179, 179, 184, 187, 215, 220, 221, 224, 225, 234, 243, 247, 262, 268, 271, 280, 284, 298, 307, 308, 326, 329, 332, 332, 347, 351, 355, 384, 385, 408, 427, 428, 434, 450, 452, 468, 500, 509, 511, 531, 550, 604, 607, 618, 629, 637, 700, 708, 712, 732], "ζ = 1/4*": [52, 60, 105, 111, 130, 140, 148, 152, 165, 167, 172, 177, 186, 188, 195, 206, 217, 224, 229, 238, 241, 245, 258, 266, 273, 278, 291, 294, 300, 314, 325, 330, 338, 341, 350, 358, 368, 379, 385, 399, 416, 418, 429, 443, 463, 478, 502, 511, 520, 539, 556, 584, 605, 615, 628, 631, 704, 713, 718, 733], "ζ = 1/2": [91, 93, 109, 111, 141, 144, 148, 153, 153, 159, 161, 166, 191, 196, 204, 211, 217, 220, 225, 228, 241, 241, 255, 260, 266, 269, 289, 293, 299, 312, 327, 332, 339, 359, 365, 369, 370, 378, 388, 392, 398, 412, 420, 438, 478, 480, 500, 515, 540, 546, 547, 571, 598, 614, 626, 627, 710, 713, 726, 734]}, "(0, ζ, 0)": {"ζ = 0": [0, 0, 0, 110, 124, 142, 148, 160, 172, 176, 179, 181, 184, 185, 212, 215, 221, 223, 225, 242, 243, 247, 262, 263, 269, 280, 284, 296, 303, 308, 323, 327, 330, 332, 350, 351, 380, 385, 407, 415, 427, 429, 434, 441, 452, 456, 468, 511, 511, 531, 550, 604, 607, 628, 633, 637, 700, 708, 713, 732], "ζ = 1/4*": [51, 65, 99, 111, 129, 138, 150, 153, 158, 170, 175, 182, 184, 190, 202, 207, 211, 223, 226, 236, 242, 249, 258, 264, 268, 285, 291, 293, 309, 312, 320, 327, 338, 340, 352, 358, 364, 386, 407, 410, 419, 428, 437, 443, 452, 459, 478, 505, 521, 545, 557, 586, 605, 623, 629, 632, 705, 714, 717, 732], "ζ = 1/2": [90, 95, 118, 118, 134, 136, 143, 148, 158, 160, 175, 176, 181, 189, 196, 203, 204, 220, 234, 238, 241, 250, 260, 269, 271, 274, 288, 292, 300, 321, 328, 331, 341, 348, 357, 363, 366, 372, 407, 409, 418, 420, 435, 441, 456, 465, 489, 494, 546, 549, 559, 571, 606, 611, 627, 628, 711, 715, 727, 730]}, "(0, 0, ζ)": {"ζ = 0": [0, 0, 0, 109, 126, 143, 148, 161, 172, 174, 179, 179, 184, 200, 215, 215, 221, 223, 225, 228, 243, 248, 262, 263, 274, 280, 287, 291, 308, 315, 325, 326, 332, 333, 343, 351, 371, 385, 392, 415, 426, 427, 434, 452, 455, 468, 469, 502, 511, 531, 550, 604, 608, 615, 633, 637, 700, 708, 732, 735], "ζ = 1/4*": [45, 49, 84, 106, 121, 134, 139, 154, 171, 176, 181, 185, 189, 199, 205, 209, 218, 222, 226, 235, 241, 253, 254, 269, 272, 280, 284, 290, 302, 315, 325, 327, 334, 340, 348, 354, 372, 384, 391, 407, 419, 429, 440, 449, 456, 466, 472, 496, 519, 532, 551, 592, 608, 614, 631, 633, 710, 719, 731, 738], "ζ = 1/2": [83, 84, 91, 92, 126, 133, 149, 152, 164, 165, 178, 180, 190, 195, 198, 208, 222, 226, 228, 234, 245, 250, 254, 267, 276, 278, 284, 295, 296, 306, 326, 327, 336, 346, 353, 356, 376, 378, 394, 400, 413, 427, 447, 448, 455, 463, 479, 487, 529, 531, 564, 566, 611, 612, 630, 633, 721, 726, 734, 738]}}, "density_of_states": {"bin_width_cm-1": 40, "percent_of_modes": [0, 1, 5, 9, 10, 10, 8, 7, 9, 8, 7, 4, 4, 4, 4, 6, 0, 3, 4]}, "mean_frequency_cm-1": 348, "mean_frequency_by_element_cm-1": {"Ca": 216, "Mn": 276, "Sb": 243, "O": 421}, "debye_temperature_of_the_mean_frequency_K": 667, "widest_gap_cm-1": 16, "branch_groups": [{"branches": 56, "range_cm-1": [0, 642], "kinetic_energy_percent": {"O": 58, "Ca": 21, "Mn": 11, "Sb": 11}}, {"branches": 4, "range_cm-1": [658, 742], "kinetic_energy_percent": {"O": 94}}], "zero_point_energy_meV_per_atom": 64.7, "vibrational_free_energy_meV_per_atom": {"50 K": 65, "100 K": 63, "200 K": 55, "298 K": 40, "600 K": -45, "1000 K": -213}, "vibrational_entropy_J_per_K_mol_atoms": {"50 K": 0.7, "100 K": 3.9, "200 K": 11.8, "298 K": 18.8, "600 K": 33.9, "1000 K": 46.1}, "isochoric_heat_capacity_J_per_K_mol_atoms": {"50 K": 2.1, "100 K": 7.5, "200 K": 15.4, "298 K": 19.4, "600 K": 23.3, "1000 K": 24.3}, "isochoric_specific_heat_at_298_K_J_per_g_K": 0.55, "mean_on_site_force_constant_N_per_m": {"Ca": 127, "Mn": 299, "Sb": 583, "O": 195}, "rms_displacement_along_one_axis_at_298_K_Å": {"Ca": 0.081, "Mn": 0.063, "Sb": 0.053, "O": 0.081}, "rms_displacement_along_one_axis_at_0_K_Å": {"Ca": 0.048, "Mn": 0.037, "Sb": 0.028, "O": 0.056}, "rms_displacement_by_axis_at_298_K_Å": {"Ca": {"a": 0.081, "b": 0.079, "c": 0.082}, "Mn": {"a": 0.067, "b": 0.067, "c": 0.054}, "Sb": {"a": 0.055, "b": 0.053, "c": 0.052}, "O": {"a": 0.081, "b": 0.083, "c": 0.08}}}, "structure": {"cell": {"a": 5.502, "b": 5.645, "c": 7.571, "alpha": 89.55, "beta": 89.61, "gamma": 85.87}, "sites": [["Ca", "2i", 0.0019, 0.5518, 0.2499], ["Ca", "2i", 0.484, 0.0515, 0.2489], ["Mn", "1a", 0, 0, 0], ["Mn", "1h", 0.5, 0.5, 0.5], ["Sb", "1b", 0, 0, 0.5], ["Sb", "1e", 0.5, 0.5, 0], ["O", "2i", 0.0932, 0.0289, 0.7539], ["O", "2i", 0.1835, 0.2775, 0.451], ["O", "2i", 0.2188, 0.3148, 0.0437], ["O", "2i", 0.2967, 0.8024, 0.0467], ["O", "2i", 0.3032, 0.7926, 0.4496], ["O", "2i", 0.4086, 0.5342, 0.7453]], "relaxed_in": "r²SCAN+U (U = 1.7 eV on Mn)", "starting_structure": "a calculated one from the Alexandria database"}, "ground_state": {"method": "r²SCAN+U", "program": "dft", "energy_above_hull_meV_per_atom": 1, "magnetic_order": "ferromagnetic", "kind_of_order_is_decided_in_this_method": false}, "notes_on_the_results": {"notes": ["The zone's boundary is listed only where a wave doubles the cell. The softest mode there has 42% of its kinetic energy on Sb, 30% on O and 21% on Ca, and moves the atoms mostly along a.", "The forces are those of its calculated ferromagnetic order at 0 K.", "Its d or f orbitals are ordered, and how its modes split depends on which of their states the search found.", "The remaining notes are on the crystal's structure and ground state.", "The crystal's relaxation began in space group P2_1/c with 20 atoms in the primitive cell, and didn't keep that symmetry.", "The magnetic order is undecided, since an order that lay near or below parallel spins in rougher runs has no final run on this structure.", "The gap depends on the magnetic order: on the k-points of the final runs in r²SCAN+U, an order with opposed spins at +1.0 meV per Mn has a gap about 0.5 eV wider than the given order's."]}, "run_times": {"this_property": ["r²SCAN+U single point, 289 runs (spin-polarised): from 37 s (40 atoms, 4×4×4 k-mesh) to 7.8 min (80 atoms, 32 k-points) on 16 vCPUs, summing to 11 h.", "PBEsol+U single point, 4 runs (spin-polarised): from 9 s (40 atoms, 3×3×3 k-mesh) to 36 s (40 atoms, 90 k-points) on 16 vCPUs, summing to 76 s.", "PBEsol+U search for the lowest filling of the orbitals (40 atoms, 8 k-points, spin-polarised, light settings): 2.0 min on 4 vCPUs (Intel Xeon).", "PBEsol+U relaxation (40 atoms, 3×3×3 k-mesh, spin-polarised, 6 steps): 71 s on 16 vCPUs (Intel Xeon).", "PBEsol+U single point with band energies, 2 runs (20 atoms, 168 k-points, spin-polarised): 22 s (bands at 156 k-points) and 23 s (bands at 22 k-points) on 16 vCPUs.", "PBEsol+U DFPT permittivity and Born charges with their ground state (20 atoms, 96 k-points, further k-points of its own for the field's response, spin-polarised): 2.3 min on 16 vCPUs (Intel Xeon).", "phonopy, phonon spectrum and thermal properties from given force constants (20 atoms): 24 s on 4 vCPUs (Intel Xeon).", "phonopy, phonon density of states from given force constants (20 atoms): 11 s on 4 vCPUs (Intel Xeon).", "phonopy, phonon dispersion from given force constants (20 atoms): 2 s on 4 vCPUs (Intel Xeon).", "Together these used 178 vCPU-hours."]}}